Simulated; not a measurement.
{"formula": "Cs3NaMo2O8", "space_group": "P-3m1", "property": "elastic stiffness", "method": {"name": "r²SCAN, from the stresses under strains of about 1% with the atoms relaxed, at 0 K", "program": "dft", "known_error": "In our tests of r²SCAN on semiconductors and insulators without moments, the bulk modulus was typically 6% from the measured one (167 crystals), and the shear modulus 4%, mostly too high (57)."}, "notes": ["The constants are the independent ones, in Voigt's notation, with x along a and y in the plane of a and b.", "The first three moduli are a polycrystal's, as Hill's means of Reuss's and Voigt's bounds, and they give the sound speeds and the Debye temperature. The hydrostatic bulk modulus is a single crystal's, in the limit of zero pressure. The minimum conductivity is Cahill's estimate of what vibrations alone would carry in the same solid fully disordered, at high temperature, and isn't the crystal's.", "An elastically stable crystal can still have unstable vibrations.", "The remaining notes are on the crystal's structure and ground state.", "In a wide-gap oxide of Ti, V, Nb, Ta, Mo or W, the gap in r²SCAN is typically 0 to 15% below the measured edge of absorption, by our tests."], "values": {"bulk_modulus_GPa": 26.9, "shear_modulus_GPa": 12.4, "young_modulus_GPa": 32.3, "poisson_ratio": 0.3, "elastically_stable": true, "elastic_constants_GPa": {"C11": 46.2, "C12": 22.1, "C13": 8.8, "C33": 71.0, "C44": 8.6, "C14": 2.8}, "density_g_per_cm3": 4.3, "hydrostatic_bulk_modulus_GPa": 26.9, "bulk_modulus_bounds_GPa": [26.9, 27.0], "shear_modulus_bounds_GPa": [10.7, 14.1], "universal_anisotropy_index": 1.6, "bulk_over_shear_modulus": 2.17, "young_moduli_along_x_y_z_GPa": [33.3, 33.3, 68.7], "linear_compressibilities_along_x_y_z_per_TPa": [13.2, 13.2, 10.8], "longitudinal_sound_speed_km_per_s": 3.18, "transverse_sound_speed_km_per_s": 1.7, "mean_sound_speed_km_per_s": 1.9, "debye_temperature_K": 207, "minimum_lattice_thermal_conductivity_W_per_m_K": 0.49}, "structure": {"cell": {"a": 6.336, "c": 8.24}, "sites": [["Cs", "1a", 0, 0, 0], ["Cs", "2d", "1/3", "2/3", 0.3304], ["Na", "1b", 0, 0, 0.5], ["Mo", "2d", "1/3", "2/3", 0.7642], ["O", "2d", "1/3", "2/3", 0.977], ["O", "6i", 0.1815, 0.8185, 0.6889]], "relaxed_in": "r²SCAN", "starting_structure": "a calculated one from the Open Quantum Materials Database"}, "ground_state": {"method": "r²SCAN", "program": "dft", "energy_above_hull_meV_per_atom": 4, "magnetic_order": "none"}, "run_times": {"this_property": ["r²SCAN relaxation in a fixed cell for the elastic constants, 5 runs (14 atoms, 100 k-points): from 10 s (3 steps) to 20 s (5 steps) on 16 vCPUs (AMD EPYC), summing to 75 s."]}}